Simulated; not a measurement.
{"formula": "La2Mg4CoIr", "space_group": "Amm2", "property": "electric field gradients and quadrupole couplings", "method": {"name": "r²SCAN", "program": "dft", "known_error": "These runs use the DFT code's usual PAW data, as the ground state did."}, "notes": ["The gradients are for atoms at rest. Vzz is the tensor's principal value of largest size. A coupling is the size of eQVzz/h, for the isotope's tabulated quadrupole moment Q (Stone, IAEA, INDC(NDS)-0833, 2021). A site's number counts its element's sites in the structure's order.", "Spin–orbit coupling is left out, which can move the gradients at and beside Ir. In our tests it moved some heavy elements' by next to nothing, and Bi's in Bi₂Se₃ by over half.", "The gradients are those of the magnetic state, whose order, uneven filling of the orbitals or slight distortion can give a site a gradient or an asymmetry that the structure's symmetry forbids. Where it makes a site's atoms differ, the largest is given. An NQR line leaves out the hyperfine field of that order, which would split it.", "The remaining notes are on the crystal's structure and ground state.", "r²SCAN puts the magnetic metals Cr, Fe and Co too low in energy beside many of their compounds, so one that has been made can seem unstable, most of all where that element is among its competing phases.", "r²SCAN can give a metal moments that are too large, or that the real one lacks, and can choose the wrong order."], "caution": "Some of these results are doubtful; see the notes after them.", "values": {"sites": {"La1": {"Vzz_1e21_V_per_m2": -3.87, "asymmetry": 0.36, "isotope": "139La", "quadrupole_coupling_size_MHz": 19.3, "highest_NQR_line_MHz": 4.08}, "La2": {"Vzz_1e21_V_per_m2": -4.97, "asymmetry": 0.49, "isotope": "139La", "quadrupole_coupling_size_MHz": 24.7, "highest_NQR_line_MHz": 5.17}, "Mg1": {"Vzz_1e21_V_per_m2": -1.24, "asymmetry": 0.42, "isotope": "25Mg", "quadrupole_coupling_size_MHz": 5.96, "highest_NQR_line_MHz": 1.73}, "Mg2": {"Vzz_1e21_V_per_m2": 1.22, "asymmetry": 0.33, "isotope": "25Mg", "quadrupole_coupling_size_MHz": 5.88, "highest_NQR_line_MHz": 1.73}, "Co": {"Vzz_1e21_V_per_m2": -4.36, "asymmetry": 0.59, "isotope": "59Co", "quadrupole_coupling_size_MHz": 44.3, "highest_NQR_line_MHz": 9.14}, "Ir": {"Vzz_1e21_V_per_m2": 29.4, "asymmetry": 0.95, "Vzz_axis": "along c (towards a neighbouring La)", "isotope": "191Ir", "quadrupole_coupling_size_MHz": 580, "highest_NQR_line_MHz": 331}}}, "structure": {"cell": {"a": 8.594, "b": 4.158, "c": 10.333}, "sites": [["La", "2a", 0, 0, 0], ["La", "2b", 0.5, 0, 0.1219], ["Mg", "4c", 0.1978, 0, 0.7161], ["Mg", "4c", 0.3075, 0, 0.4012], ["Co", "2a", 0, 0, 0.2847], ["Ir", "2b", 0.5, 0, 0.8302]], "relaxed_in": "r²SCAN", "starting_structure": "a calculated one from the Open Quantum Materials Database"}, "ground_state": {"method": "r²SCAN", "program": "dft", "energy_above_hull_meV_per_atom": 67, "magnetic_order": "antiferromagnetic", "kind_of_order_is_decided_in_this_method": false}, "notes_on_the_results": {"notes": ["By Löwdin's projections in the DFT code, Ir's d orbitals hold 8.49 electrons, and dxy + dx²−y² − (dxz + dyz)/2 − dz² is +0.08, with z along the axis of Vzz. These counts move charge from anions to cations, so they compare only between sites with like neighbours, and to about 0.03 electron. A positive imbalance makes Vzz more positive, but uneven p orbitals, which aren't counted, often outweigh it.", "The gradient at Ir is less sure than the known error says.", "At La1, La2, Mg1, Mg2 and Co, a coarser mesh of k-points may change the gradient by up to a quarter, or by 0.04 × 10²¹ V/m² where it is small.", "Where the asymmetry is near 1, Vzz's sign and axis say little.", "The remaining notes are on the crystal's structure and ground state.", "The magnetic order is undecided, since the lowest states are too close to rank with confidence."]}, "run_times": {"this_property": ["r²SCAN single point with electric field gradients (16 atoms, 576 k-points, spin-polarised): 5.0 min on 16 vCPUs (Intel Xeon).", "r²SCAN single point with electric field gradients on a coarser k-mesh as a check (16 atoms, 288 k-points, spin-polarised): 1.8 min on 16 vCPUs (Intel Xeon).", "r²SCAN single point (16 atoms, 288 k-points, spin-polarised): 95 s on 16 vCPUs (AMD EPYC).", "Together these used 2.2 vCPU-hours."]}}